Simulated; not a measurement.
{"material": "amorphous SiO₂/largely crystalline HfO₂ with an oxide layer of Bi, at 10.9×10¹⁴ cations/cm²", "family": "thinner and thicker dipole layers between amorphous silica and largely crystalline hafnia", "design": {"dopant": "Bi", "codopant": null, "share": 50, "cations": 12}, "added_cations_1e14_per_cm2": {"Bi": 10.88}, "method": "Learned potentials made this structure. NEP89 quenched the two films, and PET-MAD relaxed them, and then, with every mass set to 25 u, melted the middle of the stack at 5000 K, held it at 3200 K for 4.5 ps, cooled it to 1400 K in 9 ps and then to 100 K, and relaxed it. r²SCAN at 500 eV (PAW, Γ point, dipole correction) then relaxed it for up to 12 steps, towards 0.12 eV/Å. Atoms tagged 0 stayed where the potentials put them, and those tagged 2 moved as one body. The undoped stacks' and crystalline oxides' values were calculated beforehand in the DFT code, with the same PAW files. A threshold shift is the vacuum step of a blank, which is the same stack with a layer of HfO₂, less this stack's. The blank's layer has as many cations as this one. What HSE06 adds to the blank is taken from a blank with eight. No cell was tested for whether bonds still join the silica to the hafnia.", "check_against_measurements": "At this dose the method failed its check. With La, Al and Y, mean shifts from the blank were 0.37 V off, where predicting no shift gives 0.29, though the three came out in the measured order. From the stack with no layer, which wasn't the check's zero, they were 0.20 V off. The measured values were interpolated or scaled from other doses, and the other elements and quantities are unchecked at this one. No measured shift was compared for Bi.", "limits": "There is no silicon channel, gate metal or fixed charge, and the layer was put at the interface by hand. The potentials have no explicit long-range electrostatics. PET-MAD's energies favour large dipoles more than r²SCAN's do, so it probably exaggerates differences between layers. The slab's free faces can set its gap. The melt's height is fixed by an assumed volume for each oxide, which the added thickness mostly repeats.", "note": "This is one small glass. Its step scatters from glass to glass by 0.6 to 1.2 V, depending on the layer, so only the mean of many is a prediction. A state's shares are as the DFT code divides it among the atoms, and another division would give other shares.", "zero_of_the_shifts": "The blank only adds HfO₂ to HfO₂, which should shift nothing, yet its vacuum step lies 0.41 ± 0.05 V from that of the stack with no layer, for an unknown cause. So the zero of these shifts is unsure by about that much, and those from the blank were mostly more negative than the measured ones.", "threshold_shift_of_all_cells_V": {"mean": -0.987, "standard_error": 0.062, "cells": 127, "mean_from_the_stack_with_no_layer": -0.577}, "r2SCAN": {"vacuum_step_hafnia_less_silica_eV": -1.823, "slab_gap_eV": 3.519, "highest_filled_state_shares": {"Si": 0.01, "O": 0.77, "Hf": 0.02, "Bi": 0.19}, "lowest_empty_state_shares": {"Si": 0.03, "O": 0.42, "Hf": 0.01, "Bi": 0.54}, "threshold_shift_V": -0.292, "largest_force_left_eV_per_angstrom": 0.301, "dopants": {"Bi": {"effective_coordination_number": 3.87, "oxygen_bond_angstrom": 2.218, "share_of_its_oxygens_on_Si": 0.57, "share_of_its_oxygens_on_Hf": 0.41}}, "Si_O_Si_bridges": 37, "oxygens_on_one_Si": 22, "O_O_bonds": 0}, "structure_from_the_learned_potentials": {"cell_angstrom": [10.5, 10.5, 31.0], "elements": "Si O Si O Si O Si Si O O O Si O Si O O O Si O O O O Si O Si O O O O Si O O O O O O Si Si Si Si Si O O O O O Si O O O O O O O O O Si O O O Si Si O O O Si O Si O O Si Si O O Hf Hf O O Hf O Hf O O O O Hf Hf O Hf O Hf O O Hf O O O O O Hf O Hf O O O O Hf O O O O Hf O O Hf O O Hf Hf O O Hf O Hf Hf O Hf O O O Hf O O O Hf O O O O O O Hf Hf O O O O O Bi Bi O Bi O O Bi O O O O Bi Bi O O Bi Bi O Bi O Bi O O O Bi Bi", "tags": "010100001111110111111101100110010010111010000111100000100001010011010010121221122121122112221112211121211111221211112211122212121221221222121222111111111111111111111111111111", "positions_angstrom": [[3.743, 9.258, 7.197], [1.605, 3.386, 11.819], [0.996, 9.025, 6.356], [3.757, 1.161, 10.579], [5.669, 6.847, 7.363], [3.729, 0.395, 7.411], [1.188, 6.043, 6.036], [9.689, 3.949, 5.805], [6.149, 9.785, 9.804], [10.006, 8.988, 12.348], [7.209, 4.852, 13.507], [10.194, 0.725, 9.564], [1.668, 7.91, 10.519], [0.986, 3.227, 10.339], [6.398, 7.084, 8.788], [7.421, 9.693, 12.623], [5.146, 9.398, 16.743], [2.43, 7.712, 15.043], [0.243, 4.572, 9.844], [8.826, 0.077, 10.148], [2.914, 5.439, 12.676], [7.532, 3.466, 15.69], [3.985, 4.706, 6.158], [6.661, 1.329, 11.168], [6.747, 4.755, 15.095], [5.349, 4.508, 5.232], [6.988, 3.467, 7.066], [10.394, 2.053, 10.478], [5.445, 1.072, 13.827], [10.188, 5.199, 8.471], [9.614, 4.097, 7.432], [3.653, 2.999, 13.401], [8.946, 6.193, 8.755], [3.477, 3.138, 6.396], [10.047, 0.541, 16.922], [4.702, 2.614, 8.478], [3.1, 3.909, 12.219], [8.51, 8.549, 12.098], [3.749, 2.574, 9.807], [4.295, 1.884, 7.093], [7.006, 6.129, 12.517], [2.595, 9.152, 6.048], [4.532, 5.652, 7.408], [8.241, 4.316, 5.1], [0.747, 9.041, 7.966], [1.063, 10.364, 9.897], [9.571, 10.318, 15.525], [8.235, 8.056, 10.541], [8.154, 7.2, 12.968], [8.18, 1.117, 6.061], [0.695, 7.567, 5.689], [9.844, 1.242, 8.071], [0.072, 10.287, 5.868], [0.232, 5.026, 5.219], [2.86, 0.581, 14.095], [2.716, 5.594, 5.633], [6.854, 4.629, 5.914], [5.634, 1.477, 6.281], [7.288, 1.22, 8.472], [2.193, 2.836, 9.313], [9.772, 1.103, 6.419], [7.258, 0.463, 9.868], [5.046, 8.304, 6.861], [3.22, 8.6, 8.59], [7.205, 5.748, 10.93], [7.717, 6.759, 9.72], [6.85, 6.189, 6.424], [1.702, 8.923, 9.285], [0.929, 5.877, 7.647], [10.278, 2.436, 5.621], [3.989, 1.692, 14.336], [7.044, 1.832, 6.976], [1.939, 1.366, 21.489], [3.097, 2.937, 23.888], [5.799, 1.315, 20.416], [1.848, 6.429, 25.474], [5.952, 4.683, 25.898], [6.89, 4.594, 18.361], [3.102, 10.084, 21.736], [0.702, 4.68, 25.9], [1.849, 2.931, 25.474], [4.035, 8.172, 22.173], [8.347, 2.93, 23.888], [4.317, 2.807, 20.127], [4.328, 4.649, 22.243], [9.76, 8.179, 24.37], [7.099, 2.932, 25.475], [4.261, 4.705, 18.085], [3.172, 2.935, 21.756], [0.704, 8.18, 25.894], [4.511, 8.183, 24.37], [5.626, 9.933, 24.084], [4.231, 6.471, 20.187], [5.321, 4.624, 19.749], [6.23, 7.816, 18.66], [0.704, 1.182, 25.897], [8.346, 6.434, 23.887], [9.586, 1.134, 22.198], [4.397, 9.951, 20.213], [5.578, 8.135, 20.558], [3.145, 4.685, 25.846], [8.231, 6.529, 21.801], [0.374, 6.428, 24.084], [3.865, 2.224, 15.886], [9.525, 8.168, 22.191], [6.95, 6.212, 15.878], [8.243, 9.943, 21.713], [1.606, 9.508, 20.586], [0.376, 2.932, 24.084], [3.095, 9.931, 23.886], [9.442, 5.588, 17.466], [9.761, 4.679, 24.371], [9.139, 6.691, 19.97], [6.71, 6.101, 20.524], [3.02, 6.238, 21.742], [6.965, 8.212, 22.015], [8.396, 1.185, 25.846], [1.847, 9.93, 25.471], [7.789, 6.441, 18.43], [4.394, 1.186, 22.232], [6.737, 3.271, 20.716], [9.761, 1.182, 24.37], [5.953, 1.181, 25.899], [7.097, 6.432, 25.473], [8.426, 2.838, 21.735], [3.146, 8.182, 25.844], [10.304, 7.291, 16.719], [3.145, 1.183, 25.839], [6.822, 9.905, 20.144], [8.393, 4.683, 25.843], [4.511, 4.683, 24.371], [2.298, 0.328, 18.169], [8.396, 8.182, 25.846], [8.345, 9.933, 23.889], [0.167, 8.128, 20.212], [5.625, 2.932, 24.086], [3.096, 6.432, 23.887], [5.954, 8.184, 25.897], [3.903, 7.047, 15.365], [0.372, 9.93, 24.084], [9.964, 8.773, 15.401], [4.513, 1.182, 24.368], [7.099, 9.932, 25.475], [5.625, 6.434, 24.083], [9.646, 3.026, 20.09], [6.556, 1.583, 18.524], [2.266, 9.031, 15.993], [2.001, 4.388, 21.061], [5.096, 10.368, 11.537], [7.577, 1.184, 13.516], [9.135, 4.724, 22.237], [5.836, 7.896, 15.014], [4.046, 3.786, 10.877], [1.321, 6.63, 15.5], [1.143, 10.234, 12.821], [1.291, 6.892, 21.23], [1.206, 2.891, 18.196], [10.302, 0.62, 14.267], [5.177, 4.499, 15.06], [0.526, 4.521, 19.36], [3.262, 8.956, 17.856], [7.122, 1.15, 21.917], [2.38, 8.207, 13.446], [3.504, 4.446, 16.201], [8.027, 2.94, 17.694], [0.816, 7.791, 18.337], [7.052, 9.775, 17.805], [7.944, 0.093, 15.387], [0.555, 0.955, 19.854], [9.467, 9.813, 20.092], [5.586, 6.878, 12.868], [8.527, 8.055, 17.481], [1.563, 1.454, 16.562], [3.39, 7.208, 11.763]]}, "structure_after_r2SCAN": {"cell_angstrom": [10.5, 10.5, 31.0], "elements": "Si O Si O Si O Si Si O O O Si O Si O O O Si O O O O Si O Si O O O O Si O O O O O O Si Si Si Si Si O O O O O Si O O O O O O O O O Si O O O Si Si O O O Si O Si O O Si Si O O Hf Hf O O Hf O Hf O O O O Hf Hf O Hf O Hf O O Hf O O O O O Hf O Hf O O O O Hf O O O O Hf O O Hf O O Hf Hf O O Hf O Hf Hf O Hf O O O Hf O O O Hf O O O O O O Hf Hf O O O O O Bi Bi O Bi O O Bi O O O O Bi Bi O O Bi Bi O Bi O Bi O O O Bi Bi", "tags": "010100001111110111111101100110010010111010000111100000100001010011010010121221122121122112221112211121211111221211112211122212121221221222121222111111111111111111111111111111", "positions_angstrom": [[3.743, 9.258, 7.197], [1.63, 3.396, 11.795], [0.996, 9.025, 6.356], [3.797, 1.194, 10.6], [5.669, 6.847, 7.363], [3.729, 0.395, 7.411], [1.188, 6.043, 6.036], [9.689, 3.949, 5.805], [6.131, 9.77, 9.776], [9.942, 9.098, 12.198], [7.615, 4.623, 13.319], [10.201, 0.716, 9.564], [1.827, 7.983, 10.594], [0.973, 3.207, 10.334], [6.398, 7.084, 8.788], [7.365, 9.521, 12.635], [5.774, 9.17, 16.569], [3.125, 7.587, 14.759], [0.248, 4.564, 9.836], [8.84, 0.007, 10.081], [2.976, 5.502, 12.524], [7.959, 3.102, 15.43], [3.985, 4.706, 6.158], [6.762, 1.254, 11.167], [7.164, 4.41, 14.893], [5.349, 4.508, 5.232], [6.988, 3.467, 7.066], [10.366, 2.047, 10.48], [5.614, 1.138, 13.63], [10.188, 5.199, 8.471], [9.614, 4.097, 7.432], [3.737, 3.103, 13.344], [8.946, 6.193, 8.755], [3.477, 3.138, 6.396], [10.278, 0.483, 16.762], [4.702, 2.614, 8.478], [3.12, 3.952, 12.145], [8.506, 8.488, 12.026], [3.736, 2.574, 9.786], [4.295, 1.884, 7.093], [7.258, 5.92, 12.403], [2.595, 9.152, 6.048], [4.532, 5.652, 7.408], [8.241, 4.316, 5.1], [0.747, 9.041, 7.966], [1.08, 10.372, 9.899], [9.897, 10.415, 15.289], [8.174, 8.017, 10.499], [8.353, 7.067, 12.866], [8.18, 1.117, 6.061], [0.695, 7.567, 5.689], [9.844, 1.242, 8.071], [0.072, 10.287, 5.868], [0.232, 5.026, 5.219], [3.035, 0.633, 13.88], [2.716, 5.594, 5.633], [6.854, 4.629, 5.914], [5.634, 1.477, 6.281], [7.288, 1.22, 8.472], [2.172, 2.798, 9.299], [9.772, 1.103, 6.419], [7.272, 0.407, 9.83], [5.046, 8.304, 6.861], [3.22, 8.6, 8.59], [7.344, 5.598, 10.812], [7.718, 6.717, 9.672], [6.85, 6.189, 6.424], [1.719, 8.939, 9.303], [0.929, 5.877, 7.647], [10.278, 2.436, 5.621], [4.174, 1.734, 14.127], [7.044, 1.832, 6.976], [2.58, 1.005, 21.213], [3.744, 2.59, 23.511], [6.433, 1.016, 20.136], [2.495, 6.082, 25.097], [6.598, 4.337, 25.521], [7.677, 4.352, 18.19], [3.72, 9.722, 21.363], [1.348, 4.333, 25.524], [2.496, 2.584, 25.097], [4.662, 7.814, 21.821], [8.993, 2.584, 23.511], [4.965, 2.483, 19.776], [4.908, 4.314, 21.861], [10.407, 7.832, 23.993], [7.745, 2.585, 25.098], [5.009, 4.415, 17.791], [3.803, 2.587, 21.376], [1.351, 7.833, 25.517], [5.158, 7.836, 23.993], [6.272, 9.586, 23.708], [4.798, 6.169, 19.8], [6.007, 4.324, 19.471], [7.01, 7.43, 18.401], [1.35, 0.835, 25.52], [8.992, 6.088, 23.51], [10.271, 0.806, 21.78], [4.928, 9.545, 19.808], [6.231, 7.734, 20.238], [3.791, 4.338, 25.469], [8.851, 6.17, 21.41], [1.021, 6.081, 23.708], [4.11, 2.139, 15.728], [10.179, 7.82, 21.808], [7.445, 5.822, 15.732], [8.821, 9.586, 21.364], [2.108, 9.157, 20.371], [1.023, 2.585, 23.707], [3.742, 9.584, 23.509], [10.232, 5.557, 16.909], [10.408, 4.333, 23.994], [9.604, 6.43, 19.507], [7.134, 5.73, 20.557], [3.628, 5.904, 21.351], [7.633, 7.895, 21.686], [9.042, 0.838, 25.469], [2.494, 9.583, 25.094], [8.454, 6.158, 17.669], [5.05, 0.824, 21.848], [7.365, 2.934, 20.424], [10.408, 0.835, 23.993], [6.6, 0.835, 25.522], [7.744, 6.086, 25.096], [9.071, 2.52, 21.374], [3.792, 7.835, 25.468], [10.966, 7.314, 16.246], [3.792, 0.836, 25.462], [7.342, 9.61, 19.894], [9.039, 4.336, 25.466], [5.158, 4.336, 23.994], [2.898, 0.088, 17.965], [9.043, 7.835, 25.469], [8.992, 9.586, 23.512], [0.701, 7.77, 19.842], [6.272, 2.585, 23.709], [3.743, 6.085, 23.51], [6.601, 7.838, 25.52], [4.487, 6.845, 15.307], [1.019, 9.584, 23.707], [10.74, 9.032, 14.962], [5.16, 0.835, 23.992], [7.746, 9.585, 25.098], [6.271, 6.087, 23.706], [10.222, 2.699, 19.681], [7.181, 1.301, 18.213], [2.904, 8.885, 15.728], [2.593, 4.002, 20.671], [5.099, 10.365, 11.551], [7.78, 1.1, 13.335], [9.821, 4.388, 21.854], [6.412, 7.672, 14.847], [4.05, 3.826, 10.795], [1.874, 6.59, 15.013], [1.223, 9.939, 12.948], [1.902, 6.473, 20.685], [1.923, 2.838, 17.737], [10.412, 0.842, 14.044], [5.598, 4.195, 14.848], [1.118, 4.234, 19.048], [3.869, 8.734, 17.632], [7.792, 0.84, 21.616], [3.237, 8.158, 13.222], [3.962, 4.368, 16.073], [8.662, 2.578, 17.407], [1.347, 7.732, 17.938], [7.696, 9.536, 17.528], [8.256, -0.122, 15.206], [1.103, 0.586, 19.668], [10.005, 9.48, 19.71], [5.839, 6.625, 12.794], [9.028, 7.875, 16.683], [2.109, 1.179, 16.348], [3.731, 7.067, 11.465]]}, "run_times": ["melt and quench of 2 cells with the learned potential PET-MAD, 64 runs (174 atoms): 2,103 to 5,799 s each on 4 vCPUs (AMD EPYC, Intel Xeon).", "r²SCAN relaxation, 127 runs (174 atoms): 125 to 728 s each on 16 vCPUs (AMD EPYC, Intel Xeon).", "HSE06 single point, 4 runs (174 atoms): 515 to 901 s each on 16 vCPUs (AMD EPYC)."]}